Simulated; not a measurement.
{"formula": "V6MoCr5", "space_group": "Cmmm", "property": "electric field gradients and quadrupole couplings", "method": {"name": "r²SCAN", "program": "dft", "known_error": "In our tests on 74 crystals, none a known magnet or with a U, 83 quadrupole couplings lay typically 10% from the measured ones, but small ones can be far off, and in four salts with nearly degenerate d orbitals Fe's Mössbauer splittings were mostly 1.6 to 3 times too large."}, "notes": ["The gradients are for atoms at rest. Vzz is the tensor's principal value of largest size. A coupling is the size of eQVzz/h, for the isotope's tabulated quadrupole moment Q (Stone, IAEA, INDC(NDS)-0833, 2021). A site's number counts its element's sites in the structure's order.", "The gradients are those of the magnetic state, whose order, uneven filling of the orbitals or slight distortion can give a site a gradient or an asymmetry that the structure's symmetry forbids. Where it makes a site's atoms differ, the largest is given. An NQR line leaves out the hyperfine field of that order, which would split it.", "The remaining notes are on the crystal's structure and ground state.", "r²SCAN puts the magnetic metals Cr, Fe and Co too low in energy beside many of their compounds, so one that has been made can seem unstable, most of all where that element is among its competing phases.", "r²SCAN can give a metal moments that are too large, or that the real one lacks, and can choose the wrong order."], "caution": "Some of these results are doubtful; see the notes after them.", "values": {"sites": {"V1": {"Vzz_1e21_V_per_m2": -0.44, "asymmetry": 0.74, "Vzz_axis": "along a", "isotope": "51V", "quadrupole_coupling_size_MHz": 0.55, "highest_NQR_line_MHz": 0.111}, "V2": {"Vzz_1e21_V_per_m2": -0.24, "asymmetry": 0.39, "Vzz_axis": "towards a neighbouring Cr", "isotope": "51V", "quadrupole_coupling_size_MHz": 0.304, "highest_NQR_line_MHz": 0.064}, "Mo": {"Vzz_1e21_V_per_m2": 1.43, "asymmetry": 0.02, "isotope": "95Mo", "quadrupole_coupling_size_MHz": 0.758, "highest_NQR_line_MHz": 0.227}, "Cr1": {"Vzz_1e21_V_per_m2": -0.47, "asymmetry": 0.62, "isotope": "53Cr", "quadrupole_coupling_size_MHz": 1.69, "highest_NQR_line_MHz": 0.898}, "Cr2": {"Vzz_1e21_V_per_m2": 0.29, "asymmetry": 0.99, "isotope": "53Cr", "quadrupole_coupling_size_MHz": 1.06, "highest_NQR_line_MHz": 0.613}, "Cr3": {"Vzz_1e21_V_per_m2": -0.14, "asymmetry": 0.05, "isotope": "53Cr", "quadrupole_coupling_size_MHz": 0.513, "highest_NQR_line_MHz": 0.256}}}, "structure": {"cell": {"a": 4.188, "b": 12.595, "c": 5.929}, "sites": [["V", "4k", 0, 0, 0.2543], ["V", "8n", 0, 0.3321, 0.2529], ["Mo", "2b", 0.5, 0, 0], ["Cr", "2c", 0.5, 0, 0.5], ["Cr", "4i", 0, 0.1702, 0], ["Cr", "4j", 0, 0.167, 0.5]], "relaxed_in": "r²SCAN", "starting_structure": "a calculated one from the Alexandria database"}, "ground_state": {"method": "r²SCAN", "program": "dft", "energy_above_hull_meV_per_atom": 56, "magnetic_order": "ferrimagnetic"}, "notes_on_the_results": {"notes": ["At V1, a coarser mesh of k-points changes the gradient by 16%.", "At V2, a coarser mesh of k-points changes the gradient by 22%.", "By Löwdin's projections, V1's d orbitals hold 3.93 electrons, and dxy + dx²−y² − (dxz + dyz)/2 − dz² is −0.04, with z along the axis of Vzz; V2's d orbitals hold 3.93 electrons, and dxy + dx²−y² − (dxz + dyz)/2 − dz² is −0.01, with z along the axis of Vzz. These counts move charge from anions to cations, so they compare only between sites with like neighbours, and to about 0.03 electron. A positive imbalance makes Vzz more positive, but uneven p orbitals, which aren't counted, often outweigh it.", "At Mo, Cr1, Cr2 and Cr3, a coarser mesh of k-points may change the gradient by up to a quarter, or by 0.04 × 10²¹ V/m² where it is small.", "Where the asymmetry is near 1, Vzz's sign and axis say little."]}, "run_times": {"this_property": ["r²SCAN single point with electric field gradients, 2 runs (12 atoms, spin-polarised): 42 s (560 k-points) and 48 s (1,200 k-points) on 16 vCPUs (AMD EPYC).", "r²SCAN single point (12 atoms, 560 k-points, spin-polarised): 32 s on 16 vCPUs (AMD EPYC).", "Together these used 33 vCPU-minutes."]}}